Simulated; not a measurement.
{"formula": "BaYNiS3", "space_group": "Cmcm", "property": "electric field gradients and quadrupole couplings", "method": {"name": "r²SCAN", "program": "our DFT code", "known_error": "In our tests on 74 crystals, none a known magnet or with a U, 83 quadrupole couplings lay typically 10% from the measured ones, but small ones can be far off, and in four salts with nearly degenerate d orbitals Fe's Mössbauer splittings were mostly 1.6 to 3 times too large."}, "notes": ["The gradients are for atoms at rest. Vzz is the tensor's principal value of largest size. A coupling is the size of eQVzz/h, for the isotope's tabulated quadrupole moment Q (Stone, IAEA, INDC(NDS)-0833, 2021). A site's number counts its element's sites in the structure's order.", "The gradient at Ni is less sure than the known error says. In our repeats of gradients over 0.3 × 10²¹ V/m² that passed our other checks, our DFT code's and VASP's sizes differed by over a quarter at 17 of 48 sites of Ni and 12 of 44 of Ir, against 4% of all others.", "The remaining notes are on the crystal's structure and ground state.", "Without a U, r²SCAN can turn an insulating sulfide or selenide with moments into a metal, as r²SCAN did GaV₄S₈ in our tests, though most such metals had no gap in HSE06 either.", "r²SCAN can give a metal moments that are too large, or that the real one lacks, and can choose the wrong order."], "caution": "Some of these results are doubtful; see the notes after them.", "values": {"sites": {"Ba": {"Vzz_1e21_V_per_m2": -3.49, "asymmetry": 0.51, "isotope": "137Ba", "quadrupole_coupling_size_MHz": 19.9, "highest_NQR_line_MHz": 10.4}, "Y": {"Vzz_1e21_V_per_m2": 2.16, "asymmetry": 0.57}, "Ni": {"Vzz_1e21_V_per_m2": 11.8, "asymmetry": 0.36, "isotope": "61Ni", "quadrupole_coupling_size_MHz": 46.4, "highest_NQR_line_MHz": 23.7}, "S1": {"Vzz_1e21_V_per_m2": 5.01, "asymmetry": 0.71, "Vzz_axis": "along a", "isotope": "33S", "quadrupole_coupling_size_MHz": 8.41, "highest_NQR_line_MHz": 4.54}, "S2": {"Vzz_1e21_V_per_m2": 5.05, "asymmetry": 0.04, "Vzz_axis": "towards a neighbouring Ni", "isotope": "33S", "quadrupole_coupling_size_MHz": 8.47, "highest_NQR_line_MHz": 4.24}}}, "structure": {"cell": {"a": 3.99, "b": 13.489, "c": 10.219}, "sites": [["Ba", "4c", 0, 0.2569, 0.25], ["Y", "4a", 0, 0, 0], ["Ni", "4c", 0, 0.5287, 0.25], ["S", "4c", 0, 0.9365, 0.25], ["S", "8f", 0, 0.3694, 0.5679]], "relaxed_in": "r²SCAN", "starting_structure": "a calculated one from the Alexandria database"}, "ground_state": {"method": "r²SCAN", "program": "our DFT code", "energy_above_hull_meV_per_atom": 36, "magnetic_order": "antiferromagnetic", "kind_of_order_is_decided_in_this_method": false}, "notes_on_the_results": {"notes": ["By Löwdin's projections, S1's p orbital along the axis of Vzz holds 1.56 electrons, and the two across it 1.62 each on average; S2's p orbital along the axis of Vzz holds 1.57 electrons, and the two across it 1.63 each on average. These counts move charge from anions to cations, so they compare only between sites with like neighbours, and to about 0.03 electron. In our tests an imbalance of under 0.2 electron followed the gradient poorly.", "At Ba, Y and Ni, a coarser mesh of k-points may change the gradient by up to a quarter, or by 0.04 × 10²¹ V/m² where it is small.", "The gradients are those of the magnetic state, whose order, uneven filling of the orbitals or slight distortion can give a site a gradient or an asymmetry that the structure's symmetry forbids. Where it makes a site's atoms differ, the largest is given. Vzz runs from +3.21 to +5.05 at S2 and from +1.75 to +2.16 at Y. An NQR line leaves out the hyperfine field of that order, which would split it.", "The remaining notes are on the crystal's structure and ground state.", "The magnetic order is undecided, since the lowest states are too close to rank with confidence.", "In its magnetic order, a distortion strains the crystal by up to 0.7% and shifts atoms by up to 0.05 Å, which is averaged out in the structure that is given."]}, "run_times": {"this_property": ["Our DFT code, r²SCAN single point with electric field gradients, 2 runs (24 atoms, spin-polarised): 2.0 min (160 k-points) and 3.7 min (384 k-points) on 16 vCPUs (AMD EPYC).", "Our DFT code, r²SCAN single point (24 atoms, 160 k-points, spin-polarised): 2.4 min on 16 vCPUs (AMD EPYC).", "Together these used 2.2 vCPU-hours."]}}